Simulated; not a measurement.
{"formula": "Mg6PtAu5", "space_group": "Immm", "property": "optical response and colour of a metal", "method": {"name": "r²SCAN", "program": "dft", "known_error": "In our tests on 21 metals, its reflectance near 633 nm missed the measured one by 4 percentage points in the median, but by 19 to 28 in copper, TiN and AuAl₂, and in an earlier test by 38 in VN."}, "notes": ["The spectrum is that of independent particles, without local fields or spin–orbit coupling. The free electrons' damping isn't calculated, but taken as 0.1 eV. The transitions between bands are smeared by 0.1 eV, and their lifetimes, which would smooth peaks and dips, are left out.", "A reflectance is a flat surface's at normal incidence, and the colour is that of its mirror reflection in daylight. They and ε are means over polarisations. The film is free-standing and has that mean ε, and the sunlight is AM1.5G. The sphere is far smaller than the wavelength, and a value for a range is a mean over photon energy.", "r²SCAN puts the filled d bands of Au too high, so any transitions from them begin too low, in a true metal by some tenths of an eV.", "The lowest plasmon is taken as the first energy at which ε₁ rises through zero with an ε₂ under 2, or under 5 if that zero is sharp. The strongest peak of energy loss can lie far higher. Over 8 eV ε₁ often grazes zero, so the plasmon can be many eV wide, and another zero could have counted. Its energy hasn't been tested against measurement."], "structure": {"cell": {"a": 4.585, "b": 6.526, "c": 13.758}, "sites": [["Mg", "4g", 0, 0.242, 0], ["Mg", "8l", 0, 0.2539, 0.3366], ["Pt", "2b", 0, 0.5, 0.5], ["Au", "2c", 0.5, 0.5, 0], ["Au", "4i", 0, 0, 0.1683], ["Au", "4j", 0.5, 0, 0.3331]], "relaxed_in": "r²SCAN", "starting_structure": "a calculated one from the Alexandria database"}, "values": {"unscreened_plasma_energy_of_free_electrons_eV": 7.98, "least_unscreened_plasma_energy_over_polarisations_eV": 7.81, "polarisation_of_plasmon_and_onset": "none, as they are those of the mean ε", "lowest_plasmon_eV": 14.33, "interband_onset_eV": null, "reflectance_percent": {"450 nm": 84, "550 nm": 86, "633 nm": 85, "650 nm": 85}, "permittivity_at_633_nm": {"ε1": -29, "ε2": 14}, "interband_ε2": {"0.5 eV": 32, "0.75 eV": 21, "1 eV": 22, "1.25 eV": 27, "1.5 eV": 32, "2 eV": 12, "3 eV": 3.5, "5 eV": 2.3}, "plasmonic_quality_−ε1/ε2_at_633_nm": 2.0, "colour_CIELAB": {"L*": 94, "a*": -1, "b*": 2, "C*": 2}, "sunlight_absorbed_by_an_opaque_piece_percent": 16, "daylight_through_a_10_nm_film_percent": 25, "width_of_hyperbolic_range_eV": 0.0, "absorption_of_a_small_sphere_in_water_um2_per_um3": {"400 to 700 nm": 10, "700 to 1350 nm": 2.3}, "mean_interband_ε2_from_800_to_2500_nm": 25}, "ground_state": {"method": "r²SCAN", "program": "dft", "energy_above_hull_meV_per_atom": 7, "magnetic_order": "none"}, "notes_on_the_results": {"notes": ["The free electrons' plasma energy is 7.98 eV (8.0 along a, 8.1 along b and 7.8 along c). The mean ε₁ first rises through zero at 5.47 eV, but with an ε₂ of 3.0 that is too damped to count as a plasmon. With such a loss a zero counts only if its width is under a fifth of its energy, and this one's width is more than that energy. The lowest zero that is sharp, or has little loss, is the plasmon at 14.33 eV.", "Up to 8 eV, the mean ε₂ of the transitions between bands has local peaks of 32 at 1.5 eV and 3.8 at 6.0 eV. It is already over 1 at 0.3 eV, the lowest energy that is looked at, so no onset is given. A clear window, in which it stays under 1 just above the plasmon, is looked for only where the plasmon lies under 5 eV.", "Between 0.5 and 5 eV, a small sphere of it in water absorbs with its most prominent peak at 4.18 eV, where its cross-section for each volume is 189 μm² per μm³ and ε is −3.2 + 2.3i. The sphere's plasmon needs ε₁ near −3.5 and a small ε₂.", "From 5.87 eV to 5.94 eV, ε₁ is negative for one polarisation and positive for another, and that is the widest of several such stretches. But to count as hyperbolic it has to be larger in size than ε₂ in both, and no such range is 0.05 eV wide. Within that stretch it comes nearest at 5.91 eV, where ε is 0.07 + 3.6i along a, −0.07 + 3.7i along b and 0.06 + 3.7i along c."]}, "run_times": {"this_property": ["r²SCAN single point with independent-particle optics (12 atoms, 320 k-points, 160-point k-mesh for the optics, 156 bands, k·p interpolation between the k-points): 2.1 min on 4 vCPUs (AMD EPYC)."]}}